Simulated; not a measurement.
{"formula": "Sr2Ca3Si4", "space_group": "P2_1/c", "property": "plasma frequency and Fermi velocity", "method": {"name": "r²SCAN", "program": "The DFT code and BoltzTraP2 26.3.1", "known_error": "In our tests on 28 metals, its plasma frequencies missed the measured ones by 13% in the median and were mostly too high, most of all in the magnets Fe and FeSn, at 1.7 and 2.6 times the measured."}, "notes": ["BoltzTraP2 interpolated the bands from 2425 irreducible k-points. The sums over the Fermi surface are at 300 K, without spin–orbit coupling. The plasma frequency is Drude's, unscreened. All electrons are taken to have one mean free path λ, which isn't calculated. Correlations that make electrons heavier are left out.", "These are the figures of the magnetic order that is given, and can change much with that order."], "caution": "The crystal's structure or ground state is in some doubt; see the notes after the results.", "structure": {"cell": {"a": 8.206, "b": 8.024, "c": 7.75, "beta": 105.18}, "sites": [["Sr", "4e", 0.3011, 0.1755, 0.4133], ["Ca", "2a", 0, 0, 0], ["Ca", "4e", 0.2559, 0.6825, 0.2497], ["Si", "4e", 0.0031, 0.6065, 0.8936], ["Si", "4e", 0.4276, 0.5266, 0.611]], "relaxed_in": "r²SCAN", "starting_structure": "a calculated one from the Alexandria database"}, "values": {"plasma_frequency_eV": 1.46, "rms_fermi_velocity_1e5_m_per_s": 1.72, "resistivity_times_mean_free_path_1e-16_ohm_m2": 45.0, "lowest_plasma_frequency_eV": 1.14, "highest_plasma_frequency_eV": 1.68, "resistivity_times_mean_free_path_along_best_axis_1e-16_ohm_m2": 38.8, "resistivity_times_mean_free_path_along_worst_axis_1e-16_ohm_m2": 65.4, "spin_polarisation_of_current_percent": 4}, "ground_state": {"method": "r²SCAN", "program": "dft", "energy_above_hull_meV_per_atom": 39, "magnetic_order": "ferromagnetic", "kind_of_order_is_decided_in_this_method": false}, "notes_on_the_results": {"notes": ["The plasma frequency is 1.68 eV along b, 1.52 at 4° from [10−1] and 1.14 at 7° from [101], with a root mean square of 1.46.", "The resistivity times λ is 38.8 × 10⁻¹⁶ Ω m² at 4° from [10−1], 39.2 along b and 65.4 at 8° from [101], with a harmonic mean of 45.0.", "The mean plasma frequency is 1.05 eV for the majority spin and 1.02 eV for the minority spin, which add in squares. In these sums the two spins have 0.22 and 0.54 states per eV and atom, with root-mean-square velocities of 2.31 and 1.41 × 10⁵ m/s. With one relaxation time, the current's spin polarisation is 4%, in favour of the majority spin.", "The remaining notes are on the crystal's structure and ground state.", "The magnetic order is undecided, since a rougher run with opposed spins, which are slight within the atomic spheres, ended near or below parallel spins and wasn't followed up. DFT often gives a metal weak moments that the real one lacks, so this one's may not be real."]}, "run_times": {"this_property": ["r²SCAN single point with band energies, 11 runs (18 atoms, 180 k-points, spin-polarised): from 53 s (bands at 50 k-points) to 2.2 min (bands at 900 k-points) on 16 vCPUs (AMD EPYC), summing to 16 min.", "BoltzTraP2, band interpolation and Boltzmann transport, 5 runs (18 atoms, 15 bands): from 4 s (50 irreducible k-points) to 35 s (2,425 irreducible k-points) on 4 vCPUs (AMD EPYC), summing to 54 s.", "Together these used 4.4 vCPU-hours."]}}